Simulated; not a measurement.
{"formula": "ZrIrSb", "space_group": "F-43m", "property": "Pockels effect", "method": {"name": "r²SCAN perturbation theory for χ⁽²⁾, the Raman tensors, the Born charges and the vibrations at Γ, in a clamped cell at 0 K and at low optical frequency", "program": "The DFT code, with our own scripts for combining those by Veithen, Gonze and Ghosez's formula", "known_error": "In our tests on ten bulk crystals with gaps over 1.5 eV in r²SCAN, a main entry was typically 16% from the measured one and 0.6 to 1.3 times it, but three or four times off against films of AlN and GaN, and other entries were rougher."}, "notes": ["r is in Voigt's notation, with x, y and z along a, b and c. Symmetry gives the entries that aren't listed, and all change sign in the inverted crystal.", "Each largest value is over all polarisations of the light and directions of the field. The field's sense, which isn't given, is the one that makes r positive, and its parts' signs follow that.", "A field E changes the refractive index n by −n³rE/2.", "A direction in square brackets is a lattice vector's.", "The values leave out spin–orbit coupling.", "The remaining notes are on the crystal's structure and ground state.", "The gap in r²SCAN is typically 20 to 30% too narrow, by our tests.", "With spin–orbit coupling a gap in r²SCAN is usually too narrow, so it needn't be nearer the real one than the gap without."], "structure": {"cell": {"a": 6.33}, "sites": [["Zr", "4a", 0, 0, 0], ["Ir", "4c", 0.25, 0.25, 0.25], ["Sb", "4b", 0.5, 0.5, 0.5]], "relaxed_in": "r²SCAN", "starting_structure": "a calculated one, made by putting other elements into a structure from the Materials Project or the Crystallography Open Database and relaxing it with the learned potential PET-OMat"}, "values": {"largest_r_pm_per_V": 0.22, "largest_n3r_pm_per_V": 12.2, "largest_n3r_over_the_permittivity_along_the_field_pm_per_V": 0.58, "of_the_largest_r": {"light_polarised": "along [111]", "field": "along [111]", "electrons_part_pm_per_V": -1.14, "ions_part_pm_per_V": 1.36, "clamped_permittivity_along_the_field": 21.1, "vibrations_that_give_most": [{"frequency_cm-1": 202, "part_pm_per_V": 0.76, "kinetic_energy": "77% on Zr, 12% on Ir and 11% on Sb"}, {"frequency_cm-1": 169, "part_pm_per_V": 0.6, "kinetic_energy": "59% on Sb and 41% on Ir"}]}, "r_pm_per_V": {"r41": -0.19}, "electrons_parts_pm_per_V": {"r41": 0.99}, "ions_parts_pm_per_V": {"r41": -1.18}, "refractive_index": 3.832}, "ground_state": {"method": "r²SCAN", "program": "dft", "energy_above_hull_meV_per_atom": 0, "magnetic_order": "none"}, "notes_on_the_results": {"notes": ["The electrons' response keeps r²SCAN's own gap, which is about 1.9 eV on its k-mesh, though a mesh can miss the band edges. The cell is clamped, as above its acoustic resonances, so the part that a piezoelectric strain adds is left out.", "The product n³r is largest for about the same light and field as r.", "The ratio of n³r to the clamped permittivity along the field is largest for about the same light and field as r."]}, "run_times": {"this_property": ["r²SCAN DFPT Raman tensors and χ⁽²⁾ with their ground state (3 atoms, 5×5×5 k-mesh, 8×8×8 k-mesh for the density and further k-points of its own for the field's response): 29 s on 16 vCPUs (AMD EPYC).", "r²SCAN DFPT Γ-point phonons, permittivity and Born charges with their ground state (3 atoms, 6×6×6 k-mesh, further k-points of its own for the field's response): 10 s on 4 vCPUs (AMD EPYC 9R45).", "Together these used 8.4 vCPU-minutes."]}}